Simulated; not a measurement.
{"series": "Core levels of the products of the adsorption of HBr on metals with adsorbed O", "what_changes": "the metal, with its usual cover of O", "about": "These values are gathered from the members' own records, and the series may have further members that aren't given here. A pair of members is compared in the methods that have both. The methods disagree on it if two put it in opposite orders, each by more than any stated margin, and it's otherwise too close to tell if one is within that margin. Signs are counted likewise. A percentage is null where the mean size is within the margin. Agreement between methods doesn't show that they're right.", "quantities": [{"quantity": "Br 3d5/2 binding energy from the Fermi level, in eV", "methods_and_checks": ["Plane-wave PAW DFT in VASP 6.6.1, as the difference of total energies with and without a core hole, corrected on a surface for the hole's periodic images. Each functional takes the same structure, which r²SCAN+rVV10 in our DFT code relaxed, mostly from a learned potential's proposal. Each element's binding energies are tied to one measured line, so the functionals' agreement on their size shows little, and it's their changes between members that test them. The runs have a frozen core, and on our test molecules r²SCAN's 2p shifts of Al, Si, P and S were on average 6 to 7% larger than all-electron PySCF's, by up to 0.6 eV, and some metals' were off by as large a share or more. A small shift whose initial- and final-state parts nearly cancel can be off by a larger one. A member with unlike atoms of an element gives the sort that its note names. Unless the quantity names an element, that atom can be of another element from one member to the next, as the one that binds comes first. Outside metals each face has its own zero, its vacuum level, so a change of binding energy between faces includes that of their potentials, and spectra wouldn't show it as it stands. Members can differ in their site and coverage, and their own records have the known errors."], "members": [{"member": "Mo(110), with half a layer of O in threefold hollows (2×1)", "note": "3d5/2 of Br, bonded to 3 Mo of the surface", "r²SCAN": 69.12, "RPBE": 69.23, "PBEsol": 69.24}, {"member": "Ru(0001), with a quarter layer of O in hcp hollows (2×2)", "note": "3d5/2 of Br, bonded to 3 Ru of the surface", "r²SCAN": 69.1, "RPBE": 69.21, "PBEsol": 69.21}, {"member": "Ir(111), with a quarter layer of O in fcc hollows (2×2)", "note": "3d5/2 of Br, bonded to 2 Ir of the surface", "r²SCAN": 68.69, "RPBE": 68.83, "PBEsol": 68.84}], "agreement": {"margin": 0.1, "all methods": {"on_each_member's_sign": {"agree": 3, "disagree": 0}, "on_each_pair's_order": {"agree": 2, "disagree": 0, "too_close_to_tell": 1}}, "RPBE against r²SCAN": {"on_each_member's_sign": {"agree": 3, "disagree": 0}, "on_each_pair's_order": {"agree": 2, "disagree": 0, "too_close_to_tell": 1}, "mean_difference": 0.12, "mean_absolute_difference_as_percent_of_the_mean_size": 0.2, "mean_absolute_difference_in_changes_between_members_as_percent_of_their_mean_size": 7.0}, "PBEsol against r²SCAN": {"on_each_member's_sign": {"agree": 3, "disagree": 0}, "on_each_pair's_order": {"agree": 2, "disagree": 0, "too_close_to_tell": 1}, "mean_difference": 0.127, "mean_absolute_difference_as_percent_of_the_mean_size": 0.2, "mean_absolute_difference_in_changes_between_members_as_percent_of_their_mean_size": 9.3}}}, {"quantity": "shift from free HBr's Br bonded to H, in eV", "methods_and_checks": ["Plane-wave PAW DFT in VASP 6.6.1, as the difference of total energies with and without a core hole, corrected on a surface for the hole's periodic images. Each functional takes the same structure, which r²SCAN+rVV10 in our DFT code relaxed, mostly from a learned potential's proposal. Each element's binding energies are tied to one measured line, so the functionals' agreement on their size shows little, and it's their changes between members that test them. The runs have a frozen core, and on our test molecules r²SCAN's 2p shifts of Al, Si, P and S were on average 6 to 7% larger than all-electron PySCF's, by up to 0.6 eV, and some metals' were off by as large a share or more. A small shift whose initial- and final-state parts nearly cancel can be off by a larger one. A member with unlike atoms of an element gives the sort that its note names. Unless the quantity names an element, that atom can be of another element from one member to the next, as the one that binds comes first. Outside metals each face has its own zero, its vacuum level, so a change of binding energy between faces includes that of their potentials, and spectra wouldn't show it as it stands. Members can differ in their site and coverage, and their own records have the known errors."], "members": [{"member": "Mo(110), with half a layer of O in threefold hollows (2×1)", "note": "3d5/2 of Br, bonded to 3 Mo of the surface; counted from free HBr's Br bonded to H", "r²SCAN": -3.15, "RPBE": -3.23, "PBEsol": -2.97}, {"member": "Ru(0001), with a quarter layer of O in hcp hollows (2×2)", "note": "3d5/2 of Br, bonded to 3 Ru of the surface; counted from free HBr's Br bonded to H", "r²SCAN": -3.05, "RPBE": -3.13, "PBEsol": -2.84}, {"member": "Ir(111), with a quarter layer of O in fcc hollows (2×2)", "note": "3d5/2 of Br, bonded to 2 Ir of the surface; counted from free HBr's Br bonded to H", "r²SCAN": -2.96, "RPBE": -3.06, "PBEsol": -2.79}], "agreement": {"margin": 0.1, "all methods": {"on_each_member's_sign": {"agree": 3, "disagree": 0}, "on_each_pair's_order": {"agree": 1, "disagree": 0, "too_close_to_tell": 2}}, "RPBE against r²SCAN": {"on_each_member's_sign": {"agree": 3, "disagree": 0}, "on_each_pair's_order": {"agree": 1, "disagree": 0, "too_close_to_tell": 2}, "mean_difference": -0.0867, "mean_absolute_difference_as_percent_of_the_mean_size": 2.8, "mean_absolute_difference_in_changes_between_members_as_percent_of_their_mean_size": 10.5}, "PBEsol against r²SCAN": {"on_each_member's_sign": {"agree": 3, "disagree": 0}, "on_each_pair's_order": {"agree": 1, "disagree": 0, "too_close_to_tell": 2}, "mean_difference": 0.187, "mean_absolute_difference_as_percent_of_the_mean_size": 6.1, "mean_absolute_difference_in_changes_between_members_as_percent_of_their_mean_size": 21.1}}}, {"quantity": "shift from the substrate's own line, of a surface atom that the species has changed, in eV", "methods_and_checks": ["Plane-wave PAW DFT in VASP 6.6.1, as the difference of total energies with and without a core hole, corrected on a surface for the hole's periodic images. Each functional takes the same structure, which r²SCAN+rVV10 in our DFT code relaxed, mostly from a learned potential's proposal. Each element's binding energies are tied to one measured line, so the functionals' agreement on their size shows little, and it's their changes between members that test them. The runs have a frozen core, and on our test molecules r²SCAN's 2p shifts of Al, Si, P and S were on average 6 to 7% larger than all-electron PySCF's, by up to 0.6 eV, and some metals' were off by as large a share or more. A small shift whose initial- and final-state parts nearly cancel can be off by a larger one. A member with unlike atoms of an element gives the sort that its note names. Unless the quantity names an element, that atom can be of another element from one member to the next, as the one that binds comes first. Outside metals each face has its own zero, its vacuum level, so a change of binding energy between faces includes that of their potentials, and spectra wouldn't show it as it stands. Members can differ in their site and coverage, and their own records have the known errors."], "members": [{"member": "Mo(110), with half a layer of O in threefold hollows (2×1)", "note": "3d5/2 of surface Mo bonded to H, O and 10 Mo, and to Br of the species", "r²SCAN": 0.36, "RPBE": 0.31, "PBEsol": 0.3}, {"member": "Ru(0001), with a quarter layer of O in hcp hollows (2×2)", "note": "3d5/2 of surface Ru bonded to O and 9 Ru, and to Br of the species", "r²SCAN": 0.21, "RPBE": 0.19, "PBEsol": 0.2}, {"member": "Ir(111), with a quarter layer of O in fcc hollows (2×2)", "note": "4f7/2 of surface Ir bonded to 9 Ir, and to Br of the species", "r²SCAN": -0.49, "RPBE": -0.48, "PBEsol": -0.47}], "agreement": {"margin": 0.1, "all methods": {"on_each_member's_sign": {"agree": 3, "disagree": 0}, "on_each_pair's_order": {"agree": 2, "disagree": 0, "too_close_to_tell": 1}}, "RPBE against r²SCAN": {"on_each_member's_sign": {"agree": 3, "disagree": 0}, "on_each_pair's_order": {"agree": 3, "disagree": 0}, "mean_difference": -0.02, "mean_absolute_difference_as_percent_of_the_mean_size": 7.5, "mean_absolute_difference_in_changes_between_members_as_percent_of_their_mean_size": 7.1}, "PBEsol against r²SCAN": {"on_each_member's_sign": {"agree": 3, "disagree": 0}, "on_each_pair's_order": {"agree": 2, "disagree": 0, "too_close_to_tell": 1}, "mean_difference": -0.0167, "mean_absolute_difference_as_percent_of_the_mean_size": 8.5, "mean_absolute_difference_in_changes_between_members_as_percent_of_their_mean_size": 9.4}}}]}